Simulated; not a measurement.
{"formula": "Cs2KIn3F12", "space_group": "R-3m", "property": "band gap under pressure", "method": {"name": "r²SCAN, from cells of slightly less and more volume with the shape and atoms relaxed, at 0 K", "program": "dft", "known_error": "In our tests of r²SCAN on nine mostly stiff crystals without moments, the gap's dE/d ln V was on average 1.0 eV from the measured one and its dE/dP 7 meV per GPa, though a soft crystal's error per GPa can be many times that."}, "notes": ["The remaining notes are on the crystal's structure and ground state.", "The gap of a halide in r²SCAN is typically 25 to 35% too narrow, by our tests."], "caution": "Some of these results are doubtful; see the notes after them.", "values": {"gap_slope_with_pressure_meV_per_GPa": 29.9, "gap_slope_with_log_volume_eV": -0.67, "least_direct_gap_slope_with_log_volume_eV": -0.81, "hydrostatic_bulk_modulus_GPa": 22.4}, "structure": {"cell": {"a": 8.006, "c": 18.739}, "sites": [["Cs", "6c", 0, 0, 0.3819], ["K", "3a", 0, 0, 0], ["In", "9d", 0.5, 0, 0.5], ["F", "18h", 0.1283, 0.8717, 0.155], ["F", "18h", 0.1534, 0.8466, 0.7263]], "relaxed_in": "r²SCAN", "starting_structure": "a calculated one from the Alexandria database"}, "ground_state": {"method": "r²SCAN", "program": "dft", "energy_above_hull_meV_per_atom": 18, "band_gap_eV": 5.48, "magnetic_order": "none"}, "notes_on_the_results": {"notes": ["With 2% less and more volume (steps of 0.02 in ln V), and the shape and atoms relaxed, the pressure changes by +0.49 and −0.41 GPa, which is a bulk modulus of 22.4 GPa. Each 1% of volume changes a by 0.18% and c by 0.64%.", "The r²SCAN gap changes by +12 meV when squeezed and by −15 meV when stretched, so dE/d ln V is −0.67 eV and dE/dP is 29.9 meV per GPa.", "The least direct gap changes by +18 meV when squeezed and by −15 meV when stretched, so its dE/d ln V is −0.81 eV and its dE/dP is 36.4 meV per GPa.", "Its elastic constants didn't settle whether the structure is mechanically stable, and these results are for it with its symmetry kept.", "A slope of under 1 eV in the volume is within the method's error, so even its sign is unsure."]}, "run_times": {"this_property": ["r²SCAN relaxation in a fixed cell, 5 runs (18 atoms, 5×5×5 k-mesh): from 8 s (3 steps) to 17 s (4 steps) on 16 vCPUs, summing to 56 s.", "r²SCAN single point with band energies, 3 runs (18 atoms, 3×3×3 k-mesh): from 11 s (bands at 13 k-points) to 16 s (bands at 14 k-points) on 4 vCPUs (Intel Xeon), summing to 39 s.", "Together these used 18 vCPU-minutes."]}}